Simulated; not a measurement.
{"formula": "Na2CeCrSe4", "space_group": "P2/m", "property": "Bader charges", "method": {"name": "r²SCAN, with Bader's analysis of the density", "program": "our DFT code", "known_error": "In our tests on over 100 crystals, our DFT code's and VASP's mean charges of an element differed by 0.01 e in the median, and by about 0.3 e at most, in perchlorates, where our DFT code's match a calculation with all the electrons."}, "notes": ["Sites are numbered by element in the order of the structure's list, and are given only where an element's atoms differ by 0.05 e or more.", "A Bader charge is not an oxidation state: in a salt it's usually smaller, and in an alloy it also counts how the atoms share the space.", "Our own script averages the atoms' charges, and gives any maximum of the density on a bond between two like atoms of a non-metal or metalloid to those atoms.", "Electrons between the atoms, as in an electride, count as an atom's unless the density has a maximum there.", "The remaining notes are on the crystal's structure and ground state.", "r²SCAN leaves the 4f electron of trivalent Ce at the Fermi level, which can make an insulator a metal. A partly filled 4f shell has several states in r²SCAN, and a calculation can end in one that is up to 0.1 eV per atom above the lowest.", "Without a U, r²SCAN can turn an insulating sulfide or selenide with moments into a metal, as r²SCAN did GaV₄S₈ in our tests, though most such metals had no gap in HSE06 either.", "r²SCAN can give a metal moments that are too large, or that the real one lacks, and can choose the wrong order."], "caution": "The crystal's structure or ground state is in some doubt; see the notes after the results.", "values": {"mean_charges_e": {"Na": 0.86, "Ce": 1.81, "Cr": 1.27, "Se": -1.2}, "charges_of_unlike_sites_e": {"Se1": -1.23, "Se2": -1.17}, "mean_basin_volumes_Å3": {"Na": 9.8, "Ce": 20.0, "Cr": 12.2, "Se": 35.8}}, "structure": {"cell": {"a": 6.946, "b": 4.058, "c": 7.307, "beta": 108.74}, "sites": [["Na", "1a", 0, 0, 0], ["Na", "1e", 0.5, 0.5, 0], ["Ce", "1f", 0, 0.5, 0.5], ["Cr", "1g", 0.5, 0, 0.5], ["Se", "2m", 0.2686, 0, 0.731], ["Se", "2n", 0.2895, 0.5, 0.2878]], "relaxed_in": "r²SCAN", "starting_structure": "a calculated one from the Alexandria database"}, "ground_state": {"method": "r²SCAN", "program": "our DFT code", "energy_above_hull_meV_per_atom": 91, "magnetic_order": "ferromagnetic", "kind_of_order_is_decided_in_this_method": false}, "notes_on_the_results": {"notes": ["The remaining notes are on the crystal's structure and ground state.", "The magnetic order is undecided, since the lowest states are too close to rank with confidence."]}, "run_times": {"this_property": ["Our DFT code, r²SCAN single point with Bader charges (8 atoms, 432 k-points, spin-polarised): 88 s on 16 vCPUs (Intel Xeon)."]}}